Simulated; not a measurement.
{"formula": "Sr2Ni2In", "space_group": "Cmmm", "property": "plasma frequency and Fermi velocity", "method": {"name": "r²SCAN", "program": "The DFT code and BoltzTraP2 26.3.1", "known_error": "In our tests on 28 metals, its plasma frequencies missed the measured ones by 13% in the median and were mostly too high, most of all in the magnets Fe and FeSn, at 1.7 and 2.6 times the measured."}, "notes": ["BoltzTraP2 interpolated the bands from 735 irreducible k-points. The sums over the Fermi surface are at 300 K, without spin–orbit coupling. The plasma frequency is Drude's, unscreened. All electrons are taken to have one mean free path λ, which isn't calculated. Correlations that make electrons heavier are left out.", "These are the figures of the magnetic order that is given, and can change much with that order."], "caution": "The crystal's structure or ground state is in some doubt; see the notes after the results.", "structure": {"cell": {"a": 4.036, "b": 13.672, "c": 4.417}, "sites": [["Sr", "4i", 0, 0.1349, 0], ["Ni", "4j", 0, 0.294, 0.5], ["In", "2c", 0.5, 0, 0.5]], "relaxed_in": "r²SCAN", "starting_structure": "a calculated one from the Alexandria database"}, "values": {"plasma_frequency_eV": 3.91, "rms_fermi_velocity_1e5_m_per_s": 5.04, "resistivity_times_mean_free_path_1e-16_ohm_m2": 17.7, "lowest_plasma_frequency_eV": 3.76, "highest_plasma_frequency_eV": 4.14, "resistivity_times_mean_free_path_along_best_axis_1e-16_ohm_m2": 16.9, "resistivity_times_mean_free_path_along_worst_axis_1e-16_ohm_m2": 19.1, "spin_polarisation_of_current_percent": 19}, "ground_state": {"method": "r²SCAN", "program": "dft", "energy_above_hull_meV_per_atom": 122, "magnetic_order": "ferromagnetic", "kind_of_order_is_decided_in_this_method": false}, "notes_on_the_results": {"notes": ["The plasma frequency is 4.14 eV along c, 3.81 along b and 3.76 along a, with a root mean square of 3.91.", "The resistivity times λ is 16.9 × 10⁻¹⁶ Ω m² along c, 17.4 along b and 19.1 along a, with a harmonic mean of 17.7.", "The mean plasma frequency is 3.02 eV for the majority spin and 2.48 eV for the minority spin, which add in squares. In these sums the two spins have 0.26 and 0.30 states per eV and atom, with root-mean-square velocities of 5.77 and 4.35 × 10⁵ m/s. With one relaxation time, the current's spin polarisation is 19%, in favour of the majority spin.", "The remaining notes are on the crystal's structure and ground state.", "Another structure of this formula, one built by analogy with a form of Sr₂Pd₂In, in space group C2/c, lies 29 meV per atom below the crystal.", "The magnetic order is undecided, since the lowest states are too close to rank with confidence. DFT often gives a metal weak moments that the real one lacks, so this one's may not be real."]}, "run_times": {"this_property": ["r²SCAN single point with band energies, 5 runs (5 atoms, 768 k-points, spin-polarised): from 14 s (bands at 302 k-points) to 21 s (bands at 320 k-points) on 16 vCPUs (Intel Xeon), summing to 84 s.", "BoltzTraP2, band interpolation and Boltzmann transport, 3 runs (5 atoms, 8 bands): from 13 s (116 irreducible k-points) to 14 s (302 irreducible k-points) on 4 vCPUs (AMD EPYC), summing to 40 s.", "Together these used 25 vCPU-minutes."]}}